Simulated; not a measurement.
{"formula": "BaCu2Ga5", "space_group": "Immm", "property": "relaxed structure and formation energy", "method": {"name": "r²SCAN", "program": "dft", "known_error": "On alloys and other crystals with few anions or none in our tests, it missed measured formation enthalpies by 0.05 eV per atom and volumes by 1.5% on average. Its competing phases and elements may have used any of our builds. Put on one zero, their energies agreed within 0.13 meV per atom in nine of ten, but about one magnetic run in fifty ended in another state."}, "notes": ["A learned potential took the relaxation's first steps, and DFT finished it. No distortion of lower symmetry was looked for, except any that an order of spins or orbitals brings, so the crystal may be unstable against one.", "The hull is built from a list of measured and predicted phases of these elements, in the same method. Most of those were relaxed by a learned potential and then loosely by DFT, which in a few left the potential's cell as it was.", "In our tests the cohesive energies of 22 transition metals missed by 0.4 eV per atom on average, and a compound carries its elements' errors in proportion.", "The states at the Fermi level are averaged over about 0.1 eV.", "A label such as Ga1 counts that element's sites, in the structure's order.", "The formation energy is relative to bcc Ba, fcc Cu and α-Ga.", "Our list of phases has no other structure of this formula, so none was compared."], "structure": {"cell": {"a": 4.163, "b": 7.118, "c": 10.1}, "sites": [["Ba", "2a", 0, 0, 0], ["Cu", "4j", 0.5, 0, 0.2656], ["Ga", "2d", 0.5, 0, 0.5], ["Ga", "8l", 0, 0.1871, 0.3452]], "relaxed_in": "r²SCAN", "before_relaxation": {"source": "a calculated one from the Alexandria database", "space_group": "C2/m", "cell": {"a": 10.949, "b": 7.215, "c": 4.247, "beta": 111.71}, "sites": [["Ba", "2a", 0, 0, 0], ["Cu", "4i", 0.2643, 0, 0.7583], ["Ga", "2b", 0, 0.5, 0], ["Ga", "8j", 0.1525, 0.3114, 0.6567]]}}, "values": {"formation_energy_eV_per_atom": -0.296, "energy_above_hull_meV_per_atom": 66, "cohesive_energy_eV_per_atom": 3.3, "band_gap_eV": 0.0, "states_at_fermi_level_per_eV_per_atom": 0.33, "unenhanced_sommerfeld_coefficient_mJ_per_K2_per_mol_of_atoms": 0.77, "density_g_per_cm3": 6.8, "volume_Å3_per_atom": 18.7, "magnetic_order": "none", "dimensions_of_bonding": 3, "is_polar": false, "nearest_neighbours_Å": {"Cu–Ga": 2.37, "Ba–Cu": 3.4}, "neighbours": {"Ba": "4 Cu at 3.40 Å and 14 Ga (8 at 3.43, 2 at 3.56 and 4 at 3.73 Å)", "Cu": "7 Ga (1 at 2.37, 2 at 2.49 and 4 at 2.60 Å) and 2 Ba at 3.40 Å", "Ga1": "2 Cu at 2.37 Å (180° apart), 8 Ga at 2.92 Å and 2 Ba at 3.56 Å [distorted cuboctahedron]", "Ga2": "3 Cu (1 at 2.49 and 2 at 2.60 Å), 6 Ga at 2.66 to 3.13 Å and 3 Ba (2 at 3.43 and 1 at 3.73 Å)"}, "lowest_mixture_of_other_formulas": [{"formula": "BaGa4", "space_group": "I4/mmm", "share_of_atoms": 0.625, "formation_energy_eV_per_atom": -0.509, "structure_is_from": "the Materials Project"}, {"formula": "Cu9Ga4", "space_group": "P-43m", "share_of_atoms": 0.283, "formation_energy_eV_per_atom": -0.118, "structure_is_from": "the Materials Project"}, {"formula": "Cu10Ga7", "space_group": "C2/m", "share_of_atoms": 0.092, "formation_energy_eV_per_atom": -0.121, "structure_is_by_analogy": true}], "energy_above_that_mixture_meV_per_atom": 66}, "notes_on_the_results": {"notes": ["The crystal's relaxation began in space group C2/m with 8 atoms in the primitive cell, and ended within 0.03 Å of the higher symmetry of space group Immm.", "No moments survive from a start with parallel spins."]}, "run_times": {"relaxation_and_ground_state": ["The learned potential PET-MAD, first guess at the structure, which DFT may not use (8 atoms): 12 s on 4 vCPUs (AMD EPYC).", "r²SCAN single point, 3 runs (8 atoms): from 10 s (224 k-points, light settings) to 17 s (224 k-points, spin-polarised, light settings) on 4 vCPUs (AMD EPYC), summing to 39 s.", "r²SCAN relaxation, 2 runs (8 atoms): 12 s (288 k-points, 7 steps) and 20 s (576 k-points, 6 steps) on 16 vCPUs (AMD EPYC).", "r²SCAN single point with band energies (8 atoms, 288 k-points, bands at 244 k-points): 16 s on 16 vCPUs (AMD EPYC).", "Together these used 16 vCPU-minutes."]}}